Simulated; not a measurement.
{"formula": "Rb2Sc2USe6", "space_group": "C2/m", "property": "relaxed structure and formation energy", "method": {"name": "r²SCAN+rVV10", "program": "dft", "known_error": "On compounds of Pa to Cm in our tests, with or without rVV10, it missed over 50 measured formation enthalpies by 0.07 to 0.08 eV per atom and 147 volumes by 2.2% on average. Its competing phases and elements may have used any of our builds. Put on one zero, their energies agreed within 0.13 meV per atom in nine of ten, but about one magnetic run in fifty ended in another state."}, "notes": ["A learned potential took the relaxation's first steps, and DFT finished it. No distortion of lower symmetry was looked for, except any that an order of spins or orbitals brings, so the crystal may be unstable against one.", "The hull is built from a list of measured and predicted phases of these elements, in the same method. Most of those were relaxed by a learned potential and then loosely by DFT, which in a few left the potential's cell as it was.", "In our tests the cohesive energies of 22 transition metals missed by 0.4 eV per atom on average, and a compound carries its elements' errors in proportion.", "In our tests the cohesive energies of Th to Cm missed by up to 1 eV per atom.", "A label such as Se1 counts that element's sites, in the structure's order.", "The formation energy is relative to bcc Rb, hcp Sc (ferromagnetic in r²SCAN+rVV10, unlike the real metal; the moments lower that metal by about 40 meV per Sc atom), α-U and trigonal Se.", "Our list of phases has no other structure of this formula, so none was compared.", "A partly filled 5f shell has several states in r²SCAN, and a calculation can end in one that is up to 0.1 eV per atom above the lowest, with another gap and another ranking of the magnetic orders.", "The moments on uranium are the spins alone, without the orbital moment, which opposes the spin and is usually as large or larger. The real moments on uranium, and their order, may be quite different, or they may vanish.", "Uranium has no stable isotope, so this crystal is radioactive.", "Its gap is called direct or indirect in the zone of the magnetic cell, which is twice as large as the crystal's primitive cell and folds its bands. r²SCAN puts the filled 5f levels of uranium too high and the empty ones too low, so the real gap may be much wider than r²SCAN's.", "r²SCAN+rVV10 can choose the wrong magnetic order, or give one to a crystal that really has none."], "caution": "Some of these results are doubtful; see the notes after them.", "structure": {"cell": {"a": 6.948, "b": 12.003, "c": 8.346, "beta": 105.7}, "sites": [["Rb", "4g", 0, 0.1652, 0], ["Sc", "4h", 0, 0.3342, 0.5], ["U", "2c", 0, 0, 0.5], ["Se", "4i", 0.2851, 0, 0.3105], ["Se", "8j", 0.2344, 0.1713, 0.6883]], "relaxed_in": "r²SCAN+rVV10", "before_relaxation": {"source": "a calculated one from the Alexandria database", "space_group": "C2/m", "cell": {"a": 6.953, "b": 12.113, "c": 8.504, "beta": 105.8}, "sites": [["Rb", "4g", 0, 0.1655, 0], ["Sc", "4h", 0, 0.3327, 0.5], ["U", "2c", 0, 0, 0.5], ["Se", "4i", 0.2815, 0, 0.3138], ["Se", "8j", 0.233, 0.1708, 0.6863]]}}, "values": {"formation_energy_eV_per_atom": -1.786, "energy_above_hull_meV_per_atom": 0, "cohesive_energy_eV_per_atom": 4.72, "band_gap_eV": 0.85, "gap_is_direct": false, "least_direct_gap_eV": 0.92, "density_g_per_cm3": 4.82, "volume_Å3_per_atom": 30.46, "magnetic_order": "antiferromagnetic", "kind_of_order_is_decided_in_this_method": false, "net_moment_μB_per_formula_unit": 0.0, "dimensions_of_bonding": 3, "is_polar": false, "nearest_neighbours_Å": {"Sc–Se": 2.72, "U–Se": 2.82, "Rb–Se": 3.38}, "neighbours": {"Rb": "6 Se (2 at 3.38, 2 at 3.42 and 2 at 3.43 Å)", "Sc": "6 Se (2 at 2.72, 2 at 2.73 and 2 at 2.75 Å) [ScSe₆ octahedron, angles 86 to 92°]", "U": "6 Se (4 at 2.82 and 2 at 2.85 Å) [USe₆ octahedron, angles 86 to 94°]", "Se1": "2 Sc at 2.72 Å, 1 U at 2.85 Å and 2 Rb at 3.43 Å", "Se2": "2 Sc at 2.73 and 2.75 Å, 1 U at 2.82 Å and 2 Rb at 3.38 and 3.42 Å"}, "shortest_distances_of_other_pairs_Å": {"Rb–Rb": 3.96, "Sc–Sc": 3.98}, "lowest_mixture_of_other_formulas": [{"formula": "Rb3Sc3USe8", "space_group": "R-3m", "share_of_atoms": 0.455, "formation_energy_eV_per_atom": -1.805, "structure_is_from": "Alexandria"}, {"formula": "Rb2U2Se5", "space_group": "Cmce", "share_of_atoms": 0.273, "formation_energy_eV_per_atom": -1.573, "structure_is_from": "Alexandria"}, {"formula": "RbSc3Se5", "space_group": "C2/m", "share_of_atoms": 0.273, "formation_energy_eV_per_atom": -1.951, "structure_is_by_analogy": true}], "energy_above_that_mixture_meV_per_atom": -4}, "notes_on_the_results": {"notes": ["Through its 6 Se, Sc shares edges with 3 Sc and 3 U. Through its 6 Se, U shares edges with 6 Sc. That count leaves out Rb.", "The relaxed crystal is itself among the listed phases, one from Alexandria.", "The magnetic order is undecided, since the orders that were compared may have ended in different structures or states.", "Its bands and formation energy have no values with spin–orbit coupling, since the further runs for that didn't find the crystal's gap again, even without the coupling. In r²SCAN+rVV10 their gaps are 0.73 eV with it and 0.75 eV without it, on their own k-mesh."]}, "run_times": {"relaxation_and_ground_state": ["The learned potential PET-OMat, first guess at the structure, which DFT may not use (11 atoms): 8 s on 4 vCPUs (AMD EPYC).", "r²SCAN+rVV10 single point, 7 runs (11 atoms): from 12 s (45 k-points, light settings) to 30 s (48 k-points, spin-polarised, light settings) on 4 vCPUs, summing to 2.7 min.", "r²SCAN+rVV10 single point, 8 runs (spin-polarised): from 11 s (22 atoms, 21 k-points, light settings) to 40 s (11 atoms, 128 k-points) on 16 vCPUs, summing to 3.4 min.", "r²SCAN+rVV10 relaxation, with its SCF unconverged, 4 runs (spin-polarised): from 88 s (11 atoms, 80 k-points) to 6.4 min (22 atoms, 64 k-points) on 16 vCPUs (AMD EPYC), summing to 13 min.", "r²SCAN+rVV10 relaxation, 2 runs (11 atoms, spin-polarised): 5.6 min (128 k-points, 2 steps) and 6.3 min (80 k-points, 6 steps) on 16 vCPUs (AMD EPYC).", "r²SCAN+rVV10 relaxation, 2 runs (spin-polarised): 3.4 min (11 atoms, 135 k-points, 2 steps) and 23 min (22 atoms, 64 k-points, 5 steps) on 32 vCPUs.", "r²SCAN+rVV10 single point with band energies, 3 runs (22 atoms, spin-polarised): from 32 s (18 k-points, bands at 14 k-points) to 3.8 min (64 k-points, bands at 100 k-points) on 16 vCPUs, summing to 8.0 min.", "r²SCAN+rVV10 single point with band energies, 2 runs (22 atoms, 64 k-points, spin-polarised): 9.2 min (bands at 25 k-points) and 9.3 min (bands at 100 k-points) on 16 vCPUs (AMD EPYC).", "r²SCAN+rVV10+SOC single point with band energies (22 atoms, 18 k-points, bands at 14 k-points): 2.0 min on 16 vCPUs (AMD EPYC).", "Together these used 29 vCPU-hours."]}}